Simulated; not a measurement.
{"material": "BaSn₀.₂₅Ti₀.₇₅O₃/SrSn₀.₇₅Ti₀.₂₅O₃ on BaSn₀.₂₅Ti₀.₇₅O₃(001)", "family": "junctions of perovskite oxides", "design": {"substrate": "BaSn0.25Ti0.75O3", "face": "001", "first": "BaSn0.25Ti0.75O3", "second": "SrSn0.75Ti0.25O3"}, "junction": "BaSn₀.₂₅Ti₀.₇₅O₃/SrSn₀.₇₅Ti₀.₂₅O₃ on BaSn₀.₂₅Ti₀.₇₅O₃(001)", "structure": "perovskite", "substrate": "BaSn₀.₂₅Ti₀.₇₅O₃", "face": "(001)", "method": {"program": "dft", "version": "0.2.0 for most permittivities and relaxations of superlattices", "settings": "PAW at 520 eV. Each layer is relaxed in r²SCAN as a strained bulk crystal. Its band edges are those of a dielectric-dependent hybrid, which is PBE0 with its share of exact exchange set once to the inverse of the layer's electronic permittivity in r²SCAN. r²SCAN adds the shifts from a finer k-mesh and from spin–orbit coupling. The potentials at the atoms of an r²SCAN superlattice line up the two layers, whose middles are held while the interfaces relax, and the barriers are the mean of its two interfaces'."}, "check_against_measurements": {"summary": "The barrier for holes was compared with five measured junctions (Schafranek et al., 2011; Treske et al., 2015; Baniecki et al., 2017; Kim et al., 2019; Hoffmann et al., 2026), which are too few for a verdict. Two of the five are photoemission values that their authors think 0.3 and 0.4 eV too small, and two more junctions were left out since laboratories disagree. Its mean error was 0.58 eV in a value, more than the measured values' mean size of 0.34 eV, and 0.43 eV in a change between two junctions, which beats predicting no change (0.73 eV) only through one of the five. Two barriers calculated as 1.1 eV were measured as 0.16 and 0.30 eV, and one calculated as −0.54 eV as 0.15 eV. HSE06, which hadn't been chosen beforehand, did better on the same five, with 0.37 eV in a value and 0.16 eV in a change. The barrier for electrons did worse than predicting no change, with a mean error of 1.2 eV on six junctions, whose values were derived from valence offsets and gaps, or from tunnelling fits that their authors call underestimates (Kim et al., 2017 and 2019; Cho et al., 2021). Alloys and the gaps are unchecked.", "properties": {"barrier for holes": {"bar": "missed, with too few cases, an error in a change of 0.43 eV, against a bar of 0.35 and 0.73 for predicting no change, and an error in a value of 0.58 eV, against a bar of 0.17", "least_change_taken_as_resolved": "0.75 eV"}}, "failed": {"barrier for electrons": "an error in a change of 0.83 eV, against a bar of 0.13 and 0.27 for predicting no change"}}, "warnings": "An alloy is one small ordered cell, the interfaces are undoped, and the atoms don't vibrate. Whether a layer could be grown, or would relax its strain, separate or take another structure, is untested. Each bulk layer keeps a centre of inversion, so a ferroelectric is calculated unpolarised. The superlattice's free planes can polarise. In five junctions with a titanate, barring their moves in the plane changed the r²SCAN line-up by up to 0.05 eV. Relaxed in the DFT code's r²SCAN, eleven alloys' lattice constants lay from 0.1% below to 0.8% above the interpolated ones, so an alloy's strains can be out by that much. Two B cations in equal amounts are in rock-salt order, whose gap may be far from a random alloy's. The layers share an AO plane at one interface and a BO₂ plane at the other, and the barriers are the mean of the two. Those planes leave no charge even where the cations' valences differ, so any electron gas is left out.", "definitions": "The barrier for electrons is the second layer's conduction edge less the first's, and that for holes is the first's valence edge less the second's. Of the four methods, the last is the result, and the only one that the check against measurements speaks of. The substrate only sets the lattice in the plane. Strain is positive under tension, against a lattice that in an alloy is interpolated linearly between calculated ones.", "barriers_from_the_first_layer_into_the_second_eV": {"r²SCAN": {"electrons": 1.257, "holes": 0.006}, "HSE06": {"electrons": 1.107, "holes": 0.061}, "dielectric-dependent hybrid": {"electrons": 1.253, "holes": 0.357}, "that hybrid with spin–orbit coupling": {"electrons": 1.256, "holes": 0.361}}, "calculated_alignment": "straddling (type I)", "layers": [{"material": "BaSn₀.₂₅Ti₀.₇₅O₃", "is_an_ordered_model_of_an_alloy": true, "strains_along_the_cell_vectors_in_the_plane_percent": [0.0, 0.0], "principal_strains_in_the_plane_percent": [0.0, 0.0], "strain_along_the_growth_percent": 0.01, "mean_bonds_A": {"Sn–O": 2.068, "Ti–O": 1.996}, "mean_B_O_B_angles_degrees": {"in the plane": 180.0, "across the plane": 180.0}, "electronic_permittivity_r2scan": 5.39, "share_of_exact_exchange": 0.185, "orbitals_of_the_edges_r2scan": {"valence": {"O 2p": 1.0}, "conduction": {"Ti 3d": 1.0}}, "gap_eV": {"r²SCAN": 2.251, "HSE06": 3.319, "dielectric-dependent hybrid": 3.474, "that hybrid with spin–orbit coupling": 3.471}, "structure_before_relaxing_A": {"symbols": ["O", "O", "O", "O", "O", "O", "O", "O", "O", "O", "O", "O", "Sn", "Ti", "Ti", "Ti", "Ba", "Ba", "Ba", "Ba"], "cell": [[5.697, 0.0, 0.0], [0.0, 5.697, 0.0], [0.0, 0.0, 8.057]], "positions": [[1.281825, 1.566675, -0.201419], [4.130325, 1.281825, 0.201419], [1.566675, 4.415175, -0.201419], [4.415175, 4.130325, 0.201419], [0.284858, 0.0, 2.01425], [2.563642, 2.8485, 2.01425], [1.281825, 1.566675, 4.229919], [4.130325, 1.281825, 3.827081], [1.566675, 4.415175, 4.229919], [4.415175, 4.130325, 3.827081], [-0.284858, 0.0, 6.04275], [3.133358, 2.8485, 6.04275], [0.0, 0.0, 0.0], [2.8485, 2.8485, 0.0], [0.0, 0.0, 4.0285], [2.8485, 2.8485, 4.0285], [2.8485, 0.0, 2.01425], [0.0, 2.8485, 2.01425], [2.8485, 0.0, 6.04275], [0.0, 2.8485, 6.04275]]}, "structure_after_relaxing_A": {"symbols": ["O", "O", "O", "O", "O", "O", "O", "O", "O", "O", "O", "O", "Sn", "Ti", "Ti", "Ti", "Ba", "Ba", "Ba", "Ba"], "cell": [[5.697, 0.0, 0.0], [0.0, 5.697, 0.0], [0.00012, -0.000166, 8.058076]], "positions": [[1.460532, 1.46028, 8.058057], [4.23655, 1.460408, 6e-05], [1.46057, 4.236426, 8.058016], [4.236587, 4.236555, 1.9e-05], [4.5e-05, 2e-06, 2.074586], [2.84851, 2.848425, 2.035144], [1.425097, 1.424983, 4.029055], [4.272008, 1.424964, 4.028974], [1.425112, 4.27187, 4.029102], [4.272023, 4.271852, 4.02902], [5.697075, -0.000168, 5.98349], [2.848609, 2.848409, 6.022931], [-0.0, -0.0, 0.0], [2.8485, 2.8485, 0.0], [6e-05, -8.3e-05, 4.029038], [2.84856, 2.848417, 4.029038], [2.848495, -0.000119, 2.04641], [4.1e-05, 2.848496, 2.046396], [2.848625, -4.6e-05, 6.011665], [7.8e-05, 2.848338, 6.01168]]}}, {"material": "SrSn₀.₇₅Ti₀.₂₅O₃", "is_an_ordered_model_of_an_alloy": true, "strains_along_the_cell_vectors_in_the_plane_percent": [0.42, 0.42], "principal_strains_in_the_plane_percent": [0.42, 0.42], "strain_along_the_growth_percent": -0.26, "mean_bonds_A": {"Sn–O": 2.056, "Ti–O": 1.978}, "mean_B_O_B_angles_degrees": {"in the plane": 162.1, "across the plane": 161.3}, "electronic_permittivity_r2scan": 4.25, "share_of_exact_exchange": 0.235, "orbitals_of_the_edges_r2scan": {"valence": {"O 2p": 0.994}, "conduction": {"O 2s": 0.186, "O 2p": 0.184, "Sn 5s": 0.362, "Ti 4s": 0.015, "Ti 3d": 0.168, "Sr 4s": 0.006, "Sr 5s": 0.077}}, "gap_eV": {"r²SCAN": 3.514, "HSE06": 4.488, "dielectric-dependent hybrid": 5.084, "that hybrid with spin–orbit coupling": 5.087}, "structure_before_relaxing_A": {"symbols": ["O", "O", "O", "O", "O", "O", "O", "O", "O", "O", "O", "O", "Sn", "Sn", "Sn", "Ti", "Sr", "Sr", "Sr", "Sr"], "cell": [[5.697, 0.0, 0.0], [0.0, 5.697, 0.0], [0.0, 0.0, 8.002704]], "positions": [[1.281825, 1.566675, -0.200063], [4.130325, 1.281825, 0.200063], [1.566675, 4.415175, -0.200063], [4.415175, 4.130325, 0.200063], [0.284856, 0.0, 2.000676], [2.563644, 2.8485, 2.000676], [1.281825, 1.566675, 4.201415], [4.130325, 1.281825, 3.801288], [1.566675, 4.415175, 4.201415], [4.415175, 4.130325, 3.801288], [-0.284856, 0.0, 6.002028], [3.133356, 2.8485, 6.002028], [0.0, 0.0, 0.0], [2.8485, 2.8485, 0.0], [0.0, 0.0, 4.001352], [2.8485, 2.8485, 4.001352], [2.8485, 0.0, 2.000676], [0.0, 2.8485, 2.000676], [2.8485, 0.0, 6.002028], [0.0, 2.8485, 6.002028]]}, "structure_after_relaxing_A": {"symbols": ["O", "O", "O", "O", "O", "O", "O", "O", "O", "O", "O", "O", "Sn", "Sn", "Sn", "Ti", "Sr", "Sr", "Sr", "Sr"], "cell": [[5.697, 0.0, 0.0], [0.0, 5.697, 0.0], [0.004309, -0.036318, 8.001853]], "positions": [[1.211018, 1.605989, 7.743552], [4.054187, 1.207029, 0.239062], [1.647122, 4.453653, 7.762791], [4.490291, 4.054693, 0.258302], [0.349318, 0.052138, 2.006697], [2.546912, 2.870696, 2.056933], [1.390978, 1.505434, 4.22644], [4.175485, 1.370903, 3.785244], [1.525824, 4.289779, 4.216609], [4.310331, 4.155248, 3.775413], [5.35199, -0.088456, 5.995156], [3.154396, 2.789986, 5.944921], [0.0, 0.0, 0.0], [2.8485, 2.8485, 0.0], [0.002154, -0.018159, 4.000927], [2.850654, 2.830341, 4.000927], [2.872181, -0.113113, 2.04957], [-0.006998, 2.743607, 2.053078], [2.829127, 0.076795, 5.952284], [0.011307, 2.917075, 5.948775]]}}], "superlattice": {"thicknesses_A": {"BaSn₀.₂₅Ti₀.₇₅O₃": 22.2, "SrSn₀.₇₅Ti₀.₂₅O₃": 26.0}, "atoms_held": [1, 3, 6, 8, 11, 14, 17, 20, 23, 26, 29, 31, 34, 36, 39, 42, 45, 48, 51, 53, 56, 59, 63, 66, 70, 73, 76, 79, 82, 85, 89, 92, 95, 98, 102, 105, 108, 111, 115, 118], "structure_before_relaxing_A": {"symbols": ["O", "O", "O", "O", "O", "O", "O", "O", "O", "O", "O", "O", "O", "O", "O", "O", "O", "O", "O", "O", "O", "O", "O", "O", "O", "O", "O", "O", "O", "O", "O", "O", "O", "Sn", "Sn", "Sn", "Ti", "Ti", "Ti", "Ti", "Ti", "Ti", "Ti", "Ti", "Ba", "Ba", "Ba", "Ba", "Ba", "Ba", "Ba", "Ba", "Ba", "Ba", "Ba", "O", "O", "O", "O", "O", "O", "O", "O", "O", "O", "O", "O", "O", "O", "O", "O", "O", "O", "O", "O", "O", "O", "O", "O", "O", "O", "O", "O", "O", "O", "O", "O", "O", "O", "O", "O", "O", "O", "O", "Sn", "Sn", "Sn", "Sn", "Sn", "Sn", "Sn", "Sn", "Sn", "Sn", "Ti", "Ti", "Ti", "Sr", "Sr", "Sr", "Sr", "Sr", "Sr", "Sr", "Sr", "Sr", "Sr", "Sr", "Sr", "Sr"], "cell": [[5.697, 0.0, 0.0], [0.0, 5.697, 0.0], [0.014334, -0.11849, 48.165731]], "positions": [[1.474746, 1.341956, 48.165712], [1.460532, 1.46028, 8.058057], [1.460652, 1.460114, 16.116133], [4.23667, 1.460242, 8.058136], [4.23679, 1.460076, 16.116212], [1.474784, 4.118102, 48.165671], [1.46057, 4.236426, 8.058016], [1.46069, 4.23626, 16.116092], [4.236707, 4.236389, 8.058095], [4.236827, 4.236223, 16.116171], [5.697045, 2e-06, 2.074586], [5.697165, -0.000164, 10.132662], [5.697285, -0.00033, 18.190738], [2.84851, 2.848425, 2.035144], [2.84863, 2.848259, 10.09322], [2.84875, 2.848093, 18.151296], [1.425097, 1.424983, 4.029055], [1.425217, 1.424817, 12.087131], [1.425337, 1.424651, 20.145207], [4.272008, 1.424964, 4.028974], [4.272128, 1.424798, 12.08705], [4.272248, 1.424632, 20.145126], [1.425112, 4.27187, 4.029102], [1.425232, 4.271704, 12.087178], [1.425352, 4.271538, 20.145254], [4.272023, 4.271852, 4.02902], [4.272143, 4.271686, 12.087096], [4.272263, 4.27152, 20.145172], [5.697075, -0.000168, 5.98349], [5.697195, -0.000334, 14.041566], [2.848609, 2.848409, 6.022931], [2.848729, 2.848243, 14.081007], [2.848849, 2.848077, 22.139083], [0.0, -0.0, 0.0], [5.69712, -0.000166, 8.058076], [5.69724, -0.000332, 16.116152], [2.84862, 2.848334, 8.058076], [2.84874, 2.848168, 16.116152], [5.69706, -8.3e-05, 4.029038], [5.69718, -0.000249, 12.087114], [5.6973, -0.000415, 20.14519], [2.84856, 2.848417, 4.029038], [2.84868, 2.848251, 12.087114], [2.8488, 2.848085, 20.14519], [2.848495, -0.000119, 2.04641], [2.848615, -0.000285, 10.104486], [2.848735, -0.000451, 18.162562], [5.697041, 2.848496, 2.046396], [5.697161, 2.84833, 10.104472], [5.697281, 2.848164, 18.162548], [2.848625, -4.6e-05, 6.011665], [2.848745, -0.000212, 14.069741], [5.697078, 2.848338, 6.01168], [5.697198, 2.848172, 14.069756], [5.697318, 2.848006, 22.127832], [1.208116, 1.632771, 23.901871], [1.212425, 1.596453, 31.903724], [1.216734, 1.560135, 39.905577], [4.055594, 1.197493, 24.399234], [4.059903, 1.161175, 32.401087], [4.064212, 1.124857, 40.40294], [4.054187, 1.207029, 0.239062], [1.64422, 4.480435, 23.92111], [1.648529, 4.444117, 31.922963], [1.652838, 4.407799, 39.924816], [4.491698, 4.045157, 24.418474], [4.496007, 4.008839, 32.420327], [4.500316, 3.972521, 40.42218], [4.490291, 4.054693, 0.258302], [0.350725, 0.042602, 26.166869], [0.355034, 0.006284, 34.168722], [0.359343, -0.030034, 42.170575], [2.548319, 2.86116, 26.217105], [2.552628, 2.824842, 34.218958], [2.556937, 2.788524, 42.220811], [1.392385, 1.495898, 28.386612], [1.396694, 1.45958, 36.388465], [1.401003, 1.423262, 44.390318], [4.176892, 1.361367, 27.945416], [4.181201, 1.325049, 35.947269], [4.18551, 1.288731, 43.949122], [1.527231, 4.280243, 28.376781], [1.53154, 4.243925, 36.378634], [1.535849, 4.207607, 44.380487], [4.311738, 4.145712, 27.935585], [4.316047, 4.109394, 35.937438], [4.320356, 4.073076, 43.939291], [5.349088, 5.635326, 22.153475], [5.353397, 5.599008, 30.155328], [5.357706, 5.56269, 38.157181], [5.362015, 5.526372, 46.159034], [3.155803, 2.78045, 30.105093], [3.160112, 2.744132, 38.106946], [3.164421, 2.707814, 46.108799], [5.698407, -0.009536, 24.160172], [5.702716, -0.045854, 32.162025], [5.707025, -0.082172, 40.163878], [2.849907, 2.838964, 24.160172], [2.854216, 2.802646, 32.162025], [2.858525, 2.766328, 40.163878], [2.8485, 2.8485, -0.0], [5.700561, -0.027695, 28.161099], [5.70487, -0.064013, 36.162952], [5.709179, -0.100331, 44.164805], [2.852061, 2.820805, 28.161099], [2.85637, 2.784487, 36.162952], [2.860679, 2.748169, 44.164805], [2.873588, 5.574351, 26.209742], [2.877897, 5.538033, 34.211595], [2.882206, 5.501715, 42.213448], [5.691409, 2.734071, 26.21325], [5.695718, 2.697753, 34.215103], [5.700027, 2.661435, 42.216956], [2.826225, 0.103577, 22.110603], [2.830534, 0.067259, 30.112456], [2.834843, 0.030941, 38.114309], [2.839152, -0.005377, 46.116162], [0.012714, 2.907539, 30.108947], [0.017023, 2.871221, 38.1108], [0.021332, 2.834903, 46.112653]]}, "structure_after_relaxing_A": {"symbols": ["O", "O", "O", "O", "O", "O", "O", "O", "O", "O", "O", "O", "O", "O", "O", "O", "O", "O", "O", "O", "O", "O", "O", "O", "O", "O", "O", "O", "O", "O", "O", "O", "O", "Sn", "Sn", "Sn", "Ti", "Ti", "Ti", "Ti", "Ti", "Ti", "Ti", "Ti", "Ba", "Ba", "Ba", "Ba", "Ba", "Ba", "Ba", "Ba", "Ba", "Ba", "Ba", "O", "O", "O", "O", "O", "O", "O", "O", "O", "O", "O", "O", "O", "O", "O", "O", "O", "O", "O", "O", "O", "O", "O", "O", "O", "O", "O", "O", "O", "O", "O", "O", "O", "O", "O", "O", "O", "O", "O", "Sn", "Sn", "Sn", "Sn", "Sn", "Sn", "Sn", "Sn", "Sn", "Sn", "Ti", "Ti", "Ti", "Sr", "Sr", "Sr", "Sr", "Sr", "Sr", "Sr", "Sr", "Sr", "Sr", "Sr", "Sr", "Sr"], "cell": [[5.697, 0.0, 0.0], [0.0, 5.697, 0.0], [0.014334, -0.11849, 48.165731]], "positions": [[1.276738, 1.479714, 47.971116], [1.460532, 1.46028, 8.058057], [1.461269, 1.459381, 16.106922], [4.23667, 1.460242, 8.058136], [4.240146, 1.462526, 16.118063], [1.597898, 4.33028, 47.982221], [1.46057, 4.236426, 8.058016], [1.461283, 4.236774, 16.102677], [4.236707, 4.236389, 8.058095], [4.238924, 4.234822, 16.115137], [5.764054, -0.013052, 2.074046], [5.697165, -0.000164, 10.132662], [5.695981, -0.008826, 18.184937], [2.776818, 2.831515, 2.072392], [2.84863, 2.848259, 10.09322], [2.813099, 2.852827, 18.135056], [1.407841, 1.358774, 4.065604], [1.425217, 1.424817, 12.087131], [1.38735, 1.376572, 20.176519], [4.310814, 1.370115, 4.022959], [4.272128, 1.424798, 12.08705], [4.221989, 1.450895, 20.096278], [1.436779, 4.207375, 4.06662], [1.425232, 4.271704, 12.087178], [1.376926, 4.311765, 20.192422], [4.228394, 4.215847, 4.024398], [4.272143, 4.271686, 12.087096], [4.192897, 4.2623, 20.125437], [5.686749, -0.024757, 5.99329], [5.697195, -0.000334, 14.041566], [2.854628, 2.830684, 6.03877], [2.848729, 2.848243, 14.081007], [2.910037, 2.785857, 22.086448], [-0.00952, 0.015103, -0.01977], [5.69712, -0.000166, 8.058076], [5.700108, -0.000218, 16.115429], [2.84862, 2.848334, 8.058076], [2.849517, 2.849449, 16.113203], [5.711948, 0.122606, 4.034614], [5.69718, -0.000249, 12.087114], [5.818657, 0.00844, 20.154026], [2.837183, 2.968637, 4.051873], [2.84868, 2.848251, 12.087114], [2.981845, 2.850923, 20.131315], [2.855255, 0.011106, 2.063549], [2.848615, -0.000285, 10.104486], [2.870557, 7.2e-05, 18.144335], [5.690597, 2.861538, 2.064081], [5.697161, 2.84833, 10.104472], [5.726648, 2.850564, 18.146296], [2.852774, 0.023277, 6.03256], [2.848745, -0.000212, 14.069741], [5.69171, 2.86856, 6.032903], [5.697198, 2.848172, 14.069756], [5.728936, 2.868851, 22.095895], [1.205892, 1.637229, 24.130249], [1.212425, 1.596453, 31.903724], [1.216644, 1.56135, 39.897993], [4.053729, 1.185839, 24.293544], [4.059903, 1.161175, 32.401087], [4.062993, 1.124068, 40.392196], [4.102662, 1.271109, 0.04763], [1.691545, 4.522352, 23.96171], [1.648529, 4.444117, 31.922963], [1.653608, 4.409035, 39.9204], [4.495128, 4.045719, 24.333165], [4.496007, 4.008839, 32.420327], [4.50187, 3.972426, 40.412726], [4.43993, 4.116307, 0.057835], [0.280082, -0.053505, 26.171457], [0.355034, 0.006284, 34.168722], [0.355599, -0.02656, 42.152151], [2.611836, 2.897055, 26.2243], [2.552628, 2.824842, 34.218958], [2.565277, 2.783484, 42.20168], [1.411477, 1.47551, 28.343882], [1.396694, 1.45958, 36.388465], [1.425648, 1.400649, 44.347556], [4.202439, 1.395464, 27.944715], [4.181201, 1.325049, 35.947269], [4.205815, 1.30382, 43.95528], [1.493351, 4.25492, 28.380422], [1.53154, 4.243925, 36.378634], [1.518461, 4.185922, 44.333417], [4.274181, 4.181779, 27.986398], [4.316047, 4.109394, 35.937438], [4.30859, 4.088379, 43.942106], [5.536099, 5.707554, 22.08103], [5.358156, 5.621467, 30.159484], [5.357706, 5.56269, 38.157181], [5.444212, 5.560612, 46.129207], [3.147177, 2.769815, 30.108933], [3.160112, 2.744132, 38.106946], [3.094381, 2.736473, 46.074665], [5.716283, -0.014823, 24.150733], [5.702716, -0.045854, 32.162025], [5.706715, -0.080516, 40.154754], [2.844833, 2.84081, 24.172877], [2.854216, 2.802646, 32.162025], [2.859432, 2.767228, 40.154614], [2.855413, 2.864451, -0.040712], [5.694223, -0.020119, 28.167081], [5.70487, -0.064013, 36.162952], [5.715047, -0.106089, 44.138916], [2.866108, 2.841275, 28.168539], [2.85637, 2.784487, 36.162952], [2.84323, 2.7391, 44.140544], [2.850625, 5.622657, 26.191183], [2.877897, 5.538033, 34.211595], [2.881358, 5.507779, 42.203368], [5.710046, 2.780554, 26.236083], [5.695718, 2.697753, 34.215103], [5.699487, 2.668184, 42.206002], [2.90732, 0.034381, 22.044901], [2.829944, 0.064034, 30.105833], [2.834843, 0.030941, 38.114309], [2.865189, -0.055079, 46.092564], [0.013504, 2.897459, 30.109983], [0.017023, 2.871221, 38.1108], [-0.003305, 2.794024, 46.090036]]}}, "run_times": ["r²SCAN relaxation of a strained layer in the DFT code, 4 runs (20 atoms): 27 to 62 s each on 16 vCPUs (AMD EPYC, Intel Xeon).", "r²SCAN bands and permittivity of a strained layer in the DFT code (20 atoms): 379 s on 16 vCPUs (AMD EPYC).", "r²SCAN, HSE06, dielectric-dependent hybrid and spin–orbit levels of a strained layer in the DFT code, 2 runs (20 atoms): 115 to 352 s each on 16 vCPUs (AMD EPYC, Intel Xeon).", "r²SCAN bands and permittivity of a strained layer in the DFT code (20 atoms): 215 s on 16 vCPUs (Intel Xeon).", "r²SCAN relaxation of the superlattice (120 atoms): 321 s on 16 vCPUs (Intel Xeon)."]}